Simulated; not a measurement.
{"formula": "Ca3Ag", "space_group": "Pnma", "property": "Bader charges", "method": {"name": "r²SCAN, with Bader's analysis of the density", "program": "our DFT code", "known_error": "In our tests on over 100 crystals, our DFT code's and VASP's mean charges of an element differed by 0.01 e in the median, and by about 0.3 e at most, in perchlorates, where our DFT code's match a calculation with all the electrons."}, "notes": ["Sites are numbered by element in the order of the structure's list, and are given only where an element's atoms differ by 0.05 e or more.", "A Bader charge is not an oxidation state: in a salt it's usually smaller, and in an alloy it also counts how the atoms share the space.", "Our own script averages the atoms' charges, and gives any maximum of the density on a bond between two like atoms of a non-metal or metalloid to those atoms.", "Electrons between the atoms, as in an electride, count as an atom's unless the density has a maximum there."], "values": {"mean_charges_e": {"Ca": 1.01, "Ag": -3.04}, "charges_of_unlike_sites_e": {"Ca1": 1.06, "Ca2": 0.99}, "mean_basin_volumes_Å3": {"Ca": 23.7, "Ag": 66.5}}, "structure": {"cell": {"a": 7.923, "b": 10.096, "c": 6.877}, "sites": [["Ca", "4c", 0.0339, 0.25, 0.1384], ["Ca", "8d", 0.1771, 0.0623, 0.6611], ["Ag", "4c", 0.3806, 0.25, 0.9477]], "relaxed_in": "r²SCAN", "starting_structure": "a calculated one from the Alexandria database"}, "ground_state": {"method": "r²SCAN", "program": "our DFT code", "energy_above_hull_meV_per_atom": 0, "magnetic_order": "none"}, "run_times": {"this_property": ["Our DFT code, r²SCAN single point with Bader charges (16 atoms, 160 k-points): 22 s on 16 vCPUs (Intel Xeon)."]}}